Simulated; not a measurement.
{"formula": "SrCaAg2Zn2", "space_group": "P-3m1", "property": "Bader charges", "method": {"name": "r²SCAN, with Bader's analysis of the density", "program": "our DFT code", "known_error": "In our tests on over 100 crystals, our DFT code's and VASP's mean charges of an element differed by 0.01 e in the median, and by about 0.3 e at most, in perchlorates, where our DFT code's match a calculation with all the electrons."}, "notes": ["A Bader charge is not an oxidation state: in a salt it's usually smaller, and in an alloy it also counts how the atoms share the space.", "Our own script averages the atoms' charges, and gives any maximum of the density on a bond between two like atoms of a non-metal or metalloid to those atoms.", "Electrons between the atoms, as in an electride, count as an atom's unless the density has a maximum there."], "structure": {"cell": {"a": 4.574, "c": 8.006}, "sites": [["Sr", "1a", 0, 0, 0], ["Ca", "1b", 0, 0, 0.5], ["Ag", "2d", "1/3", "2/3", 0.2785], ["Zn", "2d", "1/3", "2/3", 0.7213]], "relaxed_in": "r²SCAN", "starting_structure": "a calculated one from the Alexandria database"}, "values": {"mean_charges_e": {"Sr": 1.39, "Ca": 1.38, "Ag": -0.99, "Zn": -0.4}, "mean_basin_volumes_Å3": {"Sr": 21.3, "Ca": 14.4, "Ag": 30.6, "Zn": 24.1}}, "ground_state": {"method": "r²SCAN", "program": "our DFT code", "energy_above_hull_meV_per_atom": 29, "magnetic_order": "none"}, "run_times": {"this_property": ["Our DFT code, r²SCAN single point with Bader charges (6 atoms, 726 k-points): 20 s on 4 vCPUs (AMD EPYC)."]}}